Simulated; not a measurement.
{"formula": "Rb3K3MgCl8", "space_group": "R-3m", "property": "spin–orbit splittings at the band edges", "method": {"name": "r²SCAN with spin–orbit coupling", "program": "dft", "known_error": "In our tests on 11 semiconductors with no atom heavier than tellurium, r²SCAN's split-off energies were typically 5% under the measured ones (in Carrier and Wei, arXiv:cond-mat/0403409), while its gaps are usually too narrow, and its spin splittings have had only one test against measurement (Sakano et al., arXiv:1205.3005)."}, "notes": ["The bands, and so the gap, were made self-consistent with spin–orbit coupling, with no atom moved.", "The crystal has an inversion, which with time reversal keeps every level twofold, so no band's spins are split.", "Coordinates of k are in the reciprocal axes of the conventional cell.", "The remaining notes are on the crystal's structure and ground state.", "The gap of a halide in r²SCAN+rVV10 is typically 25 to 35% too narrow, by our tests."], "values": {"r²SCAN_gap_without_the_coupling_eV": 5.46, "r²SCAN_gap_with_the_coupling_eV": 5.44, "valence_top_at": "zone-boundary point k = (0, 0.5, 1)", "conduction_bottom_at": "Γ", "valence_spin_splitting_meV": 0, "valence_spin_splitting_coefficient_α_eV_Å": 0, "conduction_spin_splitting_meV": 0, "conduction_spin_splitting_coefficient_α_eV_Å": 0}, "structure": {"cell": {"a": 8.772, "c": 22.291}, "sites": [["Rb", "9d", 0.5, 0, 0.5], ["K", "9e", 0.5, 0, 0], ["Mg", "3a", 0, 0, 0], ["Cl", "6c", 0, 0, 0.2549], ["Cl", "18h", 0.1383, 0.8617, 0.0656]], "relaxed_in": "r²SCAN+rVV10", "starting_structure": "a calculated one from the Alexandria database"}, "ground_state": {"method": "r²SCAN+rVV10", "program": "dft", "energy_above_hull_meV_per_atom": 41, "magnetic_order": "none"}, "notes_on_the_results": {"notes": ["Without the coupling, neither edge is a threefold level that lies clear of the other bands, so no split-off energy is given."]}, "run_times": {"this_property": ["r²SCAN single point, 2 runs (15 atoms): 6 s (25 k-points) and 10 s (108 k-points) on 4 vCPUs (AMD EPYC).", "r²SCAN single point with band energies (15 atoms, 25 k-points, bands at 35 k-points): 8 s on 16 vCPUs (Intel Xeon).", "r²SCAN single point with band energies (15 atoms, 25 k-points, bands at 19 k-points): 8 s on 4 vCPUs (AMD EPYC).", "r²SCAN+SOC single point with band energies (15 atoms, 25 k-points, with a search for the band edges over many further k-points): 18 s on 16 vCPUs (Intel Xeon).", "Together these used 8.5 vCPU-minutes."]}}